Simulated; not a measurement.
{"formula": "PdAl2", "space_group": "Fm-3m", "property": "core-level binding energy in X-ray photoemission", "of": {"line": "Al 2p3/2"}, "method": {"name": "HSE06 without the valence electrons' spin–orbit coupling, with a core electron lifted to the Fermi level on one atom in a supercell of 24 atoms, and the valence electrons relaxed (ΔSCF)", "program": "dft", "known_error": "In our tests without moments, this calculation in HSE06 missed 25 measured lines of B to Ti by 0.45 eV on average, mostly on the low side."}, "notes": ["The energies are the calculation's own, with no measured line to set their scale. In the supercell, the DFT code's search for a lower state of the electrons was off. Satellites, vibrations and surfaces are left out."], "values": {"binding_energy_from_the_fermi_level_eV": 72.61, "counted_from": "the Fermi level"}, "structure": {"cell": {"a": 5.902}, "sites": [["Pd", "4a", 0, 0, 0], ["Al", "8c", 0.25, 0.25, 0.25]], "relaxed_in": "r²SCAN", "starting_structure": "a calculated one from the Materials Project"}, "ground_state": {"method": "r²SCAN", "program": "dft", "energy_above_hull_meV_per_atom": 39, "magnetic_order": "none"}, "notes_on_the_results": {"notes": ["The same calculation in plain r²SCAN gives 74.10 eV. Part of that difference is the core's own, and alike in all of the element's crystals."]}, "run_times": {"this_property": ["HSE06 single point (3 atoms, 8×8×8 k-mesh): 12 s on 16 vCPUs (AMD EPYC).", "HSE06 ΔSCF core-level binding energy from a ground state and a spin-polarised core-hole run (24 atoms, 4×4×4 k-mesh): 3.4 min on 16 vCPUs (AMD EPYC).", "r²SCAN single point (3 atoms, 8×8×8 k-mesh): 5 s on 4 vCPUs (AMD EPYC).", "r²SCAN ΔSCF core-level binding energy from a ground state and a spin-polarised core-hole run (24 atoms, 4×4×4 k-mesh): 17 s on 16 vCPUs (AMD EPYC).", "Together these used 62 vCPU-minutes."]}}